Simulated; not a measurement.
{"formula": "BaSn2S5", "space_group": "Pccn", "property": "relaxed structure and ground state", "method": {"name": "vdW-DF3-opt2", "program": "VASP 6.6.1", "in_general": "The crystal is relaxed with density functional theory in VASP, a plane-wave PAW code, using vdW-DF3-opt2, a nonlocal van der Waals functional, with spin. DFT starts from a learned potential's guess (PET-MAD or PET-OMat) where that lies near the starting structure, and from the starting structure too where the guess goes far. A few collinear magnetic orders are tried wherever a moment survives, and the relaxation keeps the starting symmetry unless such an order lowers it. All this is at 0 K, for perfectly ordered crystals, without zero-point energy, spin–orbit coupling or a Hubbard U. VASP gives the energies, forces and stresses, and our own optimiser moves the atoms and the cell, with the stress corrected for the finite cutoff."}, "structure": {"cell": {"a": 6.701, "b": 10.696, "c": 11.234}, "sites": [["Ba", "4c", 0.25, 0.25, 0.1976], ["Sn", "8e", 0.2461, 0.5601, 0.4708], ["S", "4d", 0.25, 0.75, 0.3381], ["S", "8e", 0.0506, 0.5294, 0.6537], ["S", "8e", 0.0724, 0.1384, 0.4382]], "relaxed_in": "vdW-DF3-opt2", "starting_structure": "a measured one from the Crystallography Open Database", "before_relaxation": {"space_group": "Pccn", "cell": {"a": 6.674, "b": 10.607, "c": 11.394}, "sites": [["Ba", "4c", 0.25, 0.25, 0.198], ["Sn", "8e", 0.2465, 0.5596, 0.4728], ["S", "4d", 0.25, 0.75, 0.3455], ["S", "8e", 0.0501, 0.5292, 0.6492], ["S", "8e", 0.0702, 0.1349, 0.4349]]}}, "values": {"volume_Å3_per_atom": 25.16, "density_g_per_cm3": 4.41, "formation_energy_eV_per_atom": -0.929, "band_gap_eV": 1.39, "least_direct_gap_eV": 1.47, "magnetic_order": "none"}, "measured": ["Measured at an unlisted temperature: a = 6.674 Å, b = 10.607 Å and c = 11.394 Å (Luo et al., Inorganic Chemistry, 2012; COD 4331672). The relaxed volume is 0.2% smaller. In the measured cell, the relaxed fractional coordinates put every atom within 0.09 Å of its measured place."], "notes_on_the_results": {"notes": ["Relaxed BaSn₂S₅: space group Pccn, 32 atoms in the primitive cell, 25.16 Å³ per atom, 4.41 g/cm³", "Neighbours: Ba has 10 S at 3.19 to 3.52 Å. Sn has 5 S at 2.46 to 2.61 Å [SnS₅ trigonal bipyramid]. S1 has 2 Sn at 2.52 Å (107° apart) and 2 Ba at 3.37 Å. S2 has 2 Sn at 2.46 and 2.61 Å (90° apart) and 2 Ba at 3.31 and 3.52 Å. S3 has 2 Sn at 2.47 and 2.55 Å (95° apart) and 2 Ba at 3.19 and 3.37 Å. The shortest Sn–Sn distance is 3.60 Å.", "Formation energy: −0.929 eV per atom, from bcc Ba (space group Im-3m), white Sn (space group I4_1/amd; vdW-DF3-opt2 puts this form 13 meV per atom lower than grey Sn) and orthorhombic S₈ (space group Fddd).", "Magnetism: no moments survive from a start with parallel spins.", "Band gap (vdW-DF3-opt2): 1.39 eV, indirect, from a point near k = (0, 0, 0.39) to Γ. At their nearest, the two edges' k-points lie 0.22 Å⁻¹ apart. The least direct gap is 1.47 eV, at Γ. Here k is in the reciprocal axes of the conventional cell."]}, "run_times": {"this_calculation": ["The learned potential PET-MAD, first guess at the structure, which DFT may not use (32 atoms): 12 s on 4 vCPUs (AMD EPYC).", "VASP, vdW-DF3-opt2 single point, 2 runs (32 atoms): 4.0 min (24 k-points) and 8.2 min (8 k-points, spin-polarised, light settings) on 32 vCPUs (AMD EPYC).", "The learned potential PET-OMat, finite-difference Hessian to precondition DFT's relaxation (32 atoms): 20 s on 4 vCPUs (AMD EPYC).", "VASP, vdW-DF3-opt2 relaxation (32 atoms, 8 k-points, 5 steps): 7.2 min on 32 vCPUs (AMD EPYC).", "VASP, vdW-DF3-opt2 single point with band energies (32 atoms, 12 k-points, bands at 69 k-points): 81 min on 32 vCPUs (AMD EPYC).", "Together these used 54 vCPU-hours."]}}